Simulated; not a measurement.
{"formula": "ThTeS", "space_group": "Pnma", "property": "refractive index and optical absorption", "method": {"name": "r²SCAN+rVV10 by independent particles, moved to HSE06's gap, without excitons, local fields, phonons or spin–orbit coupling", "program": "dft", "known_error": "In our tests on 54 crystals with direct gaps over 1.2 eV, it missed the refractive index measured below the gap by 3% on average, while Abbe numbers were about a quarter too high, and absorption near the edge was often only half the measured."}, "notes": ["If p, d or f levels of Te form a band edge, spin–orbit coupling mixes them, which can brighten a weak or forbidden transition, though not one that parity forbids, and can shrink the spread between polarisations.", "The remaining notes are on the crystal's structure and ground state.", "The ground state's two gaps alone don't show whether spin–orbit coupling has inverted the bands.", "With spin–orbit coupling a gap in r²SCAN+rVV10 is usually too narrow, unless the bands are inverted, so it needn't be nearer the real one than the gap without."], "caution": "Some of these results are doubtful; see the notes after them.", "structure": {"cell": {"a": 7.849, "b": 4.475, "c": 8.983}, "sites": [["Th", "4c", 0.2129, 0.25, 0.1222], ["Te", "4c", 0.4715, 0.25, 0.8367], ["S", "4c", 0.3545, 0.25, 0.4317]], "relaxed_in": "r²SCAN+rVV10", "starting_structure": "a guess, made by putting other elements into another crystal's structure, and relaxing or resizing it with learned potentials"}, "values": {"refractive_index_at_long_wavelengths": 3.26, "electronic_permittivity": 10.6, "refractive_index_at_589_nm": 3.79, "refractive_index_at_589_nm_by_polarisation": {"along a": 3.81, "along b": 3.89, "along c": 3.68}, "birefringence_at_long_wavelengths": 0.105, "birefringence_at_589_nm": 0.207, "abbe_number": null, "onset_of_direct_absorption_at_1_per_μm_eV": 1.76, "onset_above_band_gap_eV": 1.05, "onset_of_direct_absorption_at_10_per_μm_eV": 2.41, "direct_absorption_at_589_nm_per_μm": 5.7, "efficiency_of_an_ideal_solar_cell_0.5_μm_thick_by_direct_absorption_percent": 12.7}, "ground_state": {"method": "r²SCAN+rVV10", "program": "dft", "energy_above_hull_meV_per_atom": 0, "magnetic_order": "none"}, "notes_on_the_results": {"notes": ["Every transition is moved up by 0.28 eV, which makes the least direct gap 0.71 eV, as in HSE06. That is also its band gap.", "The transition across r²SCAN+rVV10's least direct gap, at Γ, is forbidden or nearly so: its Kane energy 2|p|²/m is under 0.01 eV. The first transition at that point whose mean Kane energy is 1 eV or more lies 1.28 eV higher.", "Direct absorption that is under 1 per μm, but can still matter in a thick piece, begins at the least direct gap of 0.71 eV.", "Some polarisation reaches 1 per μm at 1.66 eV, and at 1.83 eV all of them do, a spread of 0.17 eV. By axis, it is first reached at 1.83 eV along a, 1.76 eV along b and 1.66 eV along c.", "Up to 8 eV, the mean ε₂, smoothed by 0.1 eV, has peaks of 14 at 3.8 eV and 13 at 5.5 eV.", "Light of 589 nm lies above the direct gap, so the index there is the real part of a complex one, which we haven't tested and which can change fast with the wavelength. The mean index rises by 0.3139 from 656 to 486 nm, for an Abbe number of 8.9, which doesn't count, since the crystal absorbs at or near those wavelengths.", "Sunlight (AM1.5G) offers 60.1 mA/cm² above the band gap of 0.71 eV, of which a film 500 nm thick on a mirror, with no reflection at its front, absorbs 32.9. With only the radiative loss of a perfect absorber with that gap, a film's efficiency would be 12.7%.", "Spin–orbit coupling, which is left out, narrows the least direct gap by 0.25 eV, and may move the onsets by as much. The absorption at 589 nm could then be much stronger. A solar cell's efficiency could be far from this one.", "The onsets share the error of HSE06's gap. In our tests on 27 semiconductors to which it gave under 1 eV, HSE06 missed the measured gap by 0.2 eV on average.", "The remaining notes are on the crystal's structure and ground state.", "In r²SCAN+rVV10, a gap as narrow as this crystal's is often half the real one, or less."]}, "run_times": {"this_property": ["HSE06 single point (12 atoms, 54 k-points): 28 s on 16 vCPUs (Intel Xeon).", "r²SCAN+rVV10 single point with independent-particle optics (12 atoms, 108 k-points, 174 bands, k·p interpolation between the k-points): 4.7 min on 4 vCPUs (Intel Xeon).", "r²SCAN+rVV10 single point with independent-particle optics (12 atoms, 108 k-points, 1 k-point for the optics, 64 empty bands): 92 s on 4 vCPUs (Intel Xeon).", "Together these used 32 vCPU-minutes."]}}